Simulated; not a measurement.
{"formula": "NbRh3", "space_group": "Pm-3m", "property": "relaxed structure and ground state", "method": {"name": "r²SCAN", "program": "dft", "in_general": "The crystal is relaxed with density functional theory in a plane-wave PAW code, using r²SCAN, a meta-GGA functional, with spin. DFT starts from a learned potential's guess (PET-MAD or PET-OMat) where that lies near the starting structure, and from the starting structure too where the guess goes far. A few collinear magnetic orders are tried wherever a moment survives, and the relaxation keeps the starting symmetry unless such an order lowers it. All this is at 0 K, for perfectly ordered crystals, without zero-point energy, spin–orbit coupling, a Hubbard U or long-range dispersion forces."}, "structure": {"cell": {"a": 3.866}, "sites": [["Nb", "1a", 0, 0, 0], ["Rh", "3c", 0, 0.5, 0.5]], "relaxed_in": "r²SCAN", "starting_structure": "a measured one from the Crystallography Open Database", "before_relaxation": {"space_group": "Pm-3m", "cell": {"a": 3.857}, "sites": [["Nb", "1a", 0, 0, 0], ["Rh", "3c", 0, 0.5, 0.5]]}}, "values": {"volume_Å3_per_atom": 14.45, "density_g_per_cm3": 11.54, "formation_energy_eV_per_atom": -0.575, "cohesive_energy_eV_per_atom": 6.26, "band_gap_eV": 0.0, "magnetic_order": "none"}, "measured": ["Measured at an unlisted temperature: a = 3.857 Å (Transactions of the Metallurgical Society of AIME 230, 1250, 1964; COD 1539040). The relaxed volume is 0.7% larger."], "notes_on_the_results": {"notes": ["Relaxed NbRh₃: space group Pm-3m, 4 atoms in the primitive cell, 14.45 Å³ per atom, 11.54 g/cm³", "Neighbours: Nb has 12 Rh at 2.73 Å [cuboctahedron]. Rh has 4 Nb at 2.73 Å and 8 Rh at 2.73 Å [cuboctahedron]. The shortest Nb–Nb distance is 3.87 Å.", "Formation energy: −0.575 eV per atom, from bcc Nb (space group Im-3m) and fcc Rh (space group Fm-3m).", "Cohesive energy: 6.26 eV per atom, from free atoms. The elements' own are Nb 6.43, Rh 5.44. The calculated values leave out spin–orbit coupling.", "Magnetism: no moments. No lower state came from starting with parallel spins.", "Band gap (r²SCAN): none, so it is a metal. The density of states at the Fermi level, averaged over about 0.1 eV, is 0.50 per eV per atom."]}, "run_times": {"this_calculation": ["r²SCAN single point, 4 runs (4 atoms): from 3 s to 9 s (both of those: 9×9×9 k-mesh, spin-polarised, light settings) on 4 vCPUs, summing to 24 s.", "r²SCAN relaxation, 2 runs (4 atoms): 6 s (3,456 k-points, 2 steps) and 8 s (686 k-points, 4 steps) on 4 vCPUs.", "r²SCAN single point with band energies (4 atoms, 686 k-points, bands at 140 k-points): 13 s on 4 vCPUs (Intel Xeon).", "Together these used 3.4 vCPU-minutes."]}}